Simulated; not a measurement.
{"material": "amorphous SiO₂/largely crystalline HfO₂ with an oxide layer of 75% Y and 25% Sc", "family": "dipole layers between amorphous silica and largely crystalline hafnia", "design": {"dopant": "Y", "codopant": "Sc", "share": 25}, "added_cations_1e14_per_cm2": {"Sc": 1.81, "Y": 5.44}, "method": "Learned potentials made this structure. NEP89 quenched the two films, and PET-MAD relaxed them, and then, with every mass set to 25 u, melted the middle of the stack at 5000 K, held it at 3200 K for 4.5 ps, cooled it to 1400 K in 9 ps and then to 100 K, and relaxed it. r²SCAN at 500 eV (PAW, Γ point, dipole correction) then relaxed it for up to 12 steps, towards 0.12 eV/Å. Atoms tagged 0 stayed where the potentials put them, and those tagged 2 moved as one body. The undoped stacks' and crystalline oxides' values were calculated beforehand in the DFT code, with the same PAW files. A threshold shift is the vacuum step of a blank, which is the same stack with a layer of HfO₂, less this stack's.", "check_against_measurements": "This method missed its check: for six elements, differences between mean shifts were 0.32 V off, where 0.25 was allowed and predicting no change gives 0.44. That supports a large change's direction, and not its size. The other quantities are unchecked. Measured with Sc alone, in other stacks: −0.05 V for a whole film of its oxide, with fixed charge taken out (Adachi et al., ECS Transactions 11(4), 157, 2007). Measured with Y alone, in other stacks: −0.14 V for 0.1 nm of its oxide, and −0.22 V for 0.7 nm (Zheng et al., IEEE Transactions on Electron Devices, 2022).", "limits": "There is no silicon channel, gate metal or fixed charge, and the layer was put at the interface by hand. The potentials have no explicit long-range electrostatics. PET-MAD's energies favour large dipoles more than r²SCAN's do, so it probably exaggerates differences between layers. The slab's free faces can set its gap. The melt's height is fixed by an assumed volume for each oxide, which the added thickness mostly repeats.", "note": "This is one small glass. Its step scatters from glass to glass by 0.6 to 1.2 V, depending on the layer, so only the mean of many is a prediction. A state's shares are as the DFT code divides it among the atoms, and another division would give other shares.", "zero_of_the_shifts": "The blank only adds HfO₂ to HfO₂, which should shift nothing, yet its vacuum step lies 0.26 ± 0.05 V from that of the stack with no layer, for an unknown cause. So the zero of these shifts is unsure by about that much, and those from the blank were mostly more negative than the measured ones.", "threshold_shift_of_all_cells_V": {"mean": -0.371, "standard_error": 0.071, "cells": 128, "mean_from_the_stack_with_no_layer": -0.106}, "r2SCAN": {"vacuum_step_hafnia_less_silica_eV": -0.519, "slab_gap_eV": 4.289, "highest_filled_state_shares": {"Si": 0.01, "O": 0.95, "Hf": 0.03, "Y": 0.0, "Sc": 0.0}, "lowest_empty_state_shares": {"Si": 0.02, "O": 0.43, "Hf": 0.43, "Y": 0.03, "Sc": 0.09}, "threshold_shift_V": -1.456, "largest_force_left_eV_per_angstrom": 0.099, "dopants": {"Sc": {"effective_coordination_number": 4.31, "oxygen_bond_angstrom": 2.012, "share_of_its_oxygens_on_Si": 0.43, "share_of_its_oxygens_on_Hf": 0.29}, "Y": {"effective_coordination_number": 5.39, "oxygen_bond_angstrom": 2.272, "share_of_its_oxygens_on_Si": 0.42, "share_of_its_oxygens_on_Hf": 0.65}}, "Si_O_Si_bridges": 41, "oxygens_on_one_Si": 14, "O_O_bonds": 0}, "structure_from_the_learned_potentials": {"cell_angstrom": [10.5, 10.5, 29.0], "elements": "Si Si O O O Si O Si Si O O Si O O Si O O O O O O Si O O Si Si Si Si O O O Si O O O O Si O Si O O O O O Si O O O Si O O Si O Si O O Si O O O Si O Si O O O O O Si O Si O O O O Hf O Hf O Hf O O Hf O Hf Hf O O Hf O O O Hf O Hf O Hf O O O Hf O Hf O Hf Hf O Hf O O O O O O O O O O O O Hf O O O O Hf Hf O O Hf O O O Hf Hf Hf O Hf O O Hf O O O Y O Y Y O O Sc Y Y O O Sc O O O O O O O Y", "tags": "01101100010001111011011010111101100111011111110010010011101000001100010021211111222212222112121221111122111221211121212122121212122221222111221111111111111111111111", "positions_angstrom": [[5.265, 9.789, 6.321], [7.474, 5.846, 9.366], [2.396, 4.006, 15.802], [4.364, 3.748, 6.726], [8.514, 5.262, 10.508], [7.034, 3.642, 15.123], [2.082, 4.79, 7.377], [4.171, 7.804, 8.335], [0.012, 1.104, 7.048], [3.037, 9.249, 12.026], [4.382, 6.175, 8.054], [0.307, 8.926, 6.057], [2.952, 1.602, 7.531], [2.536, 4.047, 12.034], [9.905, 8.999, 11.048], [6.904, 0.824, 13.04], [7.226, 6.576, 12.653], [5.263, 8.869, 7.699], [9.735, 2.916, 11.102], [9.14, 10.362, 11.275], [6.665, 4.502, 8.847], [3.435, 7.761, 11.402], [1.799, 2.933, 9.263], [0.81, 10.486, 6.16], [6.276, 9.819, 13.506], [8.231, 9.89, 6.294], [1.65, 5.362, 12.306], [6.261, 7.407, 11.718], [6.793, 1.22, 17.54], [1.335, 0.649, 12.387], [0.596, 0.721, 8.546], [6.316, 2.258, 12.51], [2.363, 6.477, 16.03], [3.448, 6.298, 5.686], [4.139, 8.991, 5.395], [6.325, 9.011, 12.077], [1.974, 10.242, 11.209], [6.718, 2.546, 10.946], [2.056, 1.378, 8.864], [2.248, 6.727, 11.682], [9.247, 8.082, 9.899], [9.952, 8.135, 12.439], [6.548, 6.963, 10.148], [7.105, 3.316, 13.481], [9.87, 4.324, 10.411], [4.699, 2.428, 12.656], [1.498, 8.148, 5.266], [10.365, 4.466, 8.853], [1.401, 5.28, 15.487], [6.758, 9.815, 5.635], [2.825, 8.132, 7.476], [5.862, 3.416, 9.82], [8.307, 6.558, 8.146], [2.994, 7.885, 5.869], [3.811, 8.071, 9.87], [2.762, 0.569, 10.064], [4.15, 3.973, 12.322], [8.932, 0.849, 6.685], [0.217, 5.264, 11.513], [9.318, 9.075, 5.368], [3.603, 5.219, 6.946], [0.397, 2.699, 6.938], [4.455, 2.186, 7.333], [5.073, 0.924, 6.496], [4.822, 4.231, 10.807], [0.935, 9.232, 10.538], [5.297, 2.321, 8.732], [10.45, 8.149, 7.475], [1.056, 3.74, 8.046], [4.437, 4.872, 13.602], [9.045, 8.014, 8.305], [8.076, 9.159, 7.727], [2.217, 5.59, 23.674], [4.107, 9.851, 17.782], [9.212, 5.59, 23.671], [7.566, 7.257, 15.807], [0.152, 2.032, 16.742], [4.132, 5.666, 19.574], [2.788, 1.211, 15.819], [7.355, 0.406, 19.498], [9.206, 2.781, 23.73], [2.211, 0.34, 23.68], [0.464, 1.632, 23.308], [0.467, 0.378, 21.725], [9.534, 3.678, 17.237], [9.219, 9.469, 22.211], [9.217, 0.342, 23.682], [0.463, 3.105, 21.922], [3.964, 6.88, 23.307], [5.52, 9.663, 20.022], [5.94, 6.838, 19.605], [5.714, 8.03, 23.734], [7.626, 5.611, 19.538], [5.71, 0.34, 23.667], [9.307, 8.233, 18.486], [7.472, 0.373, 21.724], [2.215, 4.218, 22.203], [9.272, 4.372, 20.073], [2.312, 4.876, 20.097], [9.202, 9.632, 20.103], [5.835, 3.082, 18.342], [7.382, 9.257, 18.263], [9.21, 4.216, 22.205], [7.45, 5.626, 21.725], [0.426, 5.529, 19.627], [3.845, 0.54, 19.534], [0.738, 4.043, 18.244], [5.707, 4.22, 22.207], [2.217, 2.782, 23.731], [1.46, 8.955, 15.17], [2.214, 8.032, 23.733], [8.351, 2.852, 15.688], [2.224, 9.794, 20.063], [5.793, 4.351, 20.053], [7.469, 8.351, 21.922], [9.71, 0.227, 14.484], [5.71, 5.588, 23.685], [8.075, 6.673, 17.7], [3.952, 0.371, 21.719], [9.121, 6.867, 14.549], [5.715, 9.462, 22.204], [5.707, 2.78, 23.731], [9.165, 6.873, 19.975], [3.966, 8.347, 21.914], [9.116, 1.385, 18.885], [3.959, 1.631, 23.301], [2.069, 2.547, 17.224], [3.962, 3.094, 21.906], [1.946, 1.632, 19.104], [7.464, 6.88, 23.309], [0.467, 8.351, 21.912], [0.469, 5.628, 21.72], [7.457, 3.1, 21.912], [0.384, 0.447, 19.581], [0.467, 6.884, 23.303], [2.216, 9.468, 22.205], [3.969, 5.624, 21.723], [5.461, 8.317, 18.352], [5.738, 1.68, 19.827], [0.274, 9.769, 17.972], [7.46, 1.634, 23.303], [9.22, 8.03, 23.734], [7.634, 4.056, 18.082], [6.923, 5.253, 15.374], [2.062, 8.333, 17.339], [0.587, 7.097, 18.347], [4.488, 5.371, 15.748], [4.959, 0.868, 16.233], [5.672, 3.07, 15.854], [9.088, 8.688, 16.371], [9.124, 6.323, 12.718], [2.551, 10.432, 14.147], [9.568, 1.355, 12.599], [4.064, 2.031, 17.935], [3.615, 7.335, 18.62], [10.061, 8.748, 14.563], [4.513, 4.655, 17.865], [7.145, 9.074, 14.637], [4.832, 10.228, 14.204], [4.712, 7.106, 12.09], [1.194, 5.522, 13.842], [5.592, 7.42, 16.486], [10.39, 4.981, 15.995], [8.976, 0.542, 16.543]]}, "structure_after_r2SCAN": {"cell_angstrom": [10.5, 10.5, 29.0], "elements": "Si Si O O O Si O Si Si O O Si O O Si O O O O O O Si O O Si Si Si Si O O O Si O O O O Si O Si O O O O O Si O O O Si O O Si O Si O O Si O O O Si O Si O O O O O Si O Si O O O O Hf O Hf O Hf O O Hf O Hf Hf O O Hf O O O Hf O Hf O Hf O O O Hf O Hf O Hf Hf O Hf O O O O O O O O O O O O Hf O O O O Hf Hf O O Hf O O O Hf Hf Hf O Hf O O Hf O O O Y O Y Y O O Sc Y Y O O Sc O O O O O O O Y", "tags": "01101100010001111011011010111101100111011111110010010011101000001100010021211111222212222112121221111122111221211121212122121212122221222111221111111111111111111111", "positions_angstrom": [[5.265, 9.789, 6.321], [7.518, 5.808, 9.368], [2.777, 3.941, 15.582], [4.364, 3.748, 6.726], [8.588, 5.239, 10.509], [7.504, 3.602, 14.974], [2.082, 4.79, 7.377], [4.171, 7.804, 8.335], [0.012, 1.104, 7.048], [3.085, 9.187, 11.951], [4.382, 6.175, 8.054], [0.307, 8.926, 6.057], [2.952, 1.602, 7.531], [2.673, 3.902, 12.056], [10.028, 9.028, 10.968], [7.19, 0.849, 12.95], [7.368, 6.676, 12.712], [5.263, 8.869, 7.699], [9.799, 2.864, 11.067], [9.304, 10.394, 11.246], [6.665, 4.502, 8.847], [3.556, 7.71, 11.394], [1.799, 2.931, 9.265], [0.81, 10.486, 6.16], [6.58, 9.825, 13.351], [8.231, 9.89, 6.294], [1.82, 5.258, 12.257], [6.399, 7.437, 11.717], [7.279, 1.189, 17.286], [1.506, 0.661, 12.256], [0.596, 0.721, 8.546], [6.572, 2.275, 12.423], [2.736, 6.397, 15.914], [3.448, 6.298, 5.686], [4.139, 8.991, 5.395], [6.59, 9.046, 11.917], [2.076, 10.197, 11.106], [6.848, 2.543, 10.838], [2.056, 1.378, 8.864], [2.444, 6.579, 11.561], [9.267, 8.096, 9.89], [10.182, 8.114, 12.303], [6.61, 6.899, 10.176], [7.458, 3.315, 13.313], [9.936, 4.274, 10.412], [4.952, 2.395, 12.641], [1.498, 8.148, 5.266], [10.365, 4.466, 8.853], [1.741, 5.206, 15.408], [6.758, 9.815, 5.635], [2.825, 8.132, 7.476], [5.914, 3.387, 9.787], [8.307, 6.558, 8.146], [2.994, 7.885, 5.869], [3.918, 8.055, 9.872], [2.862, 0.538, 9.971], [4.302, 3.892, 12.283], [8.932, 0.849, 6.685], [0.361, 5.173, 11.483], [9.318, 9.075, 5.368], [3.603, 5.219, 6.946], [0.397, 2.699, 6.938], [4.455, 2.186, 7.333], [5.073, 0.924, 6.496], [4.868, 4.179, 10.752], [1.036, 9.223, 10.384], [5.297, 2.321, 8.732], [10.45, 8.149, 7.475], [1.056, 3.74, 8.046], [4.681, 4.879, 13.448], [9.045, 8.014, 8.305], [8.076, 9.159, 7.727], [2.735, 5.503, 23.347], [4.642, 9.79, 17.515], [9.731, 5.503, 23.344], [7.94, 7.21, 15.537], [0.666, 1.878, 16.534], [4.626, 5.624, 19.285], [3.278, 1.162, 15.623], [7.832, 0.379, 19.204], [9.724, 2.694, 23.403], [2.73, 0.252, 23.353], [0.982, 1.544, 22.981], [0.986, 0.291, 21.398], [9.998, 3.424, 17.218], [9.737, 9.382, 21.884], [9.736, 0.254, 23.355], [0.981, 3.017, 21.595], [4.483, 6.793, 22.98], [6.072, 9.598, 19.716], [6.421, 6.792, 19.369], [6.232, 7.943, 23.407], [8.081, 5.548, 19.227], [6.228, 0.252, 23.34], [9.785, 8.144, 18.212], [7.99, 0.286, 21.397], [2.734, 4.13, 21.876], [9.779, 4.271, 19.655], [2.82, 4.832, 19.793], [9.708, 9.578, 19.78], [6.289, 3.02, 18.05], [7.912, 9.286, 17.915], [9.728, 4.128, 21.878], [7.969, 5.539, 21.398], [0.944, 5.463, 19.309], [4.348, 0.474, 19.239], [1.288, 3.892, 18.037], [6.226, 4.133, 21.88], [2.735, 2.695, 23.404], [1.957, 8.871, 14.97], [2.733, 7.945, 23.406], [8.853, 2.804, 15.449], [2.717, 9.682, 19.71], [6.284, 4.296, 19.745], [7.987, 8.263, 21.595], [10.181, 0.049, 14.316], [6.228, 5.501, 23.358], [8.368, 6.714, 17.472], [4.471, 0.284, 21.392], [9.516, 6.731, 14.34], [6.233, 9.374, 21.876], [6.225, 2.693, 23.404], [9.652, 6.773, 19.672], [4.484, 8.259, 21.587], [9.623, 1.41, 18.597], [4.478, 1.544, 22.974], [2.559, 2.488, 17.01], [4.48, 3.007, 21.579], [2.468, 1.556, 18.9], [7.982, 6.792, 22.982], [0.986, 8.263, 21.585], [0.987, 5.54, 21.393], [7.975, 3.013, 21.585], [0.895, 0.369, 19.27], [0.986, 6.797, 22.976], [2.734, 9.381, 21.878], [4.487, 5.536, 21.396], [6.0, 8.243, 18.076], [6.228, 1.628, 19.565], [0.719, 9.709, 17.656], [7.978, 1.546, 22.976], [9.738, 7.943, 23.407], [8.056, 4.016, 17.778], [7.329, 5.205, 15.19], [2.576, 8.32, 17.122], [1.086, 7.067, 18.097], [4.858, 5.389, 15.548], [5.436, 0.783, 15.975], [6.146, 2.991, 15.669], [9.56, 8.537, 16.101], [9.268, 6.333, 12.519], [2.848, 10.479, 13.971], [9.776, 1.344, 12.623], [4.545, 1.948, 17.687], [4.143, 7.298, 18.347], [10.579, 8.568, 14.376], [4.937, 4.577, 17.597], [7.479, 9.147, 14.503], [5.112, 10.177, 13.98], [4.857, 7.221, 12.158], [1.468, 5.51, 13.789], [5.974, 7.381, 16.186], [10.765, 4.885, 15.995], [9.43, 0.362, 16.325]]}, "run_times": ["melt and quench of 2 cells with the learned potential PET-MAD, 64 runs (164 atoms): 2,374 to 6,176 s each on 4 vCPUs (AMD EPYC, Intel Xeon).", "r²SCAN relaxation, 128 runs (164 atoms): 116 to 1,543 s each on 16 vCPUs (AMD EPYC, Intel Xeon).", "HSE06 single point, 4 runs (164 atoms): 417 to 856 s each on 16 vCPUs (AMD EPYC, Intel Xeon)."]}